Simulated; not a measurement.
{"formula": "Zr2TiC3", "space_group": "P-3m1", "property": "surface energy and work function", "of": {"face": "(1 0 -1 1)", "terminations": ["Zr, with C at 0.42 Å and Zr at 0.85 Å beneath it as cut", "C, with Ti at 0.48 Å beneath it as cut"]}, "method": {"name": "r²SCAN on a slab", "program": "dft", "known_error": "In our r²SCAN tests, work functions were 0.2 eV too low on average and up to 0.7 (37 faces of 16 crystals), and five elements' mean surface energies within 21% of measurement; compounds' are untested."}, "notes": ["The surface stress is rough: in our test on one face of a metal, it went from 0.8 to 1.9 N/m with the mesh and the thickness.", "The cut breaks 18.3 Zr–C (2.33 Å) and 7.3 Ti–C (2.24 Å) bonds per nm², for the two new faces together.", "The slab's two sides differ, so its energy and stress are their means, and any pair of numbers is in the order of the terminations.", "The slab is bare and stoichiometric. A learned potential (PET-OMat) chose its cut and starting positions, from which r²SCAN relaxed it, with its middle held. A reconstruction may have been missed, and no other thickness was tried."], "caution": "Some of these results are doubtful; see the notes after them.", "values": {"mean_surface_energy_J_per_m2": 2.39, "work_function_eV": [2.86, 4.79], "mean_tensile_surface_stress_averaged_over_directions_N_per_m": 0.1, "outer_atoms_move_out_from_slab_middle_A": [{"Zr": -0.08}, {"C": {"least": -0.18, "greatest": 0.33}}]}, "structure": {"cell": {"a": 3.253, "c": 7.93}, "sites": [["Zr", "2d", "1/3", "2/3", 0.3263], ["Ti", "1a", 0, 0, 0], ["C", "1b", 0, 0, 0.5], ["C", "2d", "1/3", "2/3", 0.8467]], "relaxed_in": "r²SCAN", "starting_structure": "a calculated one from the Open Quantum Materials Database", "slab": {"atoms": 60, "thickness_A": 13.3, "surface_cell": {"a": 6.51, "b": 8.57, "gamma": 79.1}}}, "ground_state": {"method": "r²SCAN", "program": "dft", "energy_above_hull_meV_per_atom": 56, "magnetic_order": "none"}, "notes_on_the_results": {"notes": ["Relaxing forms new C–C bonds of 1.27 Å, and doubles the face's cell.", "It moves C atoms by up to 2.3 Å, so the values are of a face that has rearranged, and may no longer end as it was cut."]}, "run_times": {"this_property": ["The learned potential PET-OMat, first guess at the structure, which DFT may not use (6 atoms): 9 s on 4 vCPUs (AMD EPYC).", "The learned potential PET-OMat, screening and relaxations of candidate slabs, 3 runs (at most 112 atoms): from 39 s (1 face) to 3.7 min (14 faces) on 16 vCPUs, summing to 5.4 min.", "r²SCAN relaxation in a fixed cell (30 atoms, 48 k-points, cell with vacuum, 4 steps): 94 s on 4 vCPUs (Intel Xeon Platinum 8259CL).", "r²SCAN single point (30 atoms, 102 k-points, cell with vacuum): 19 s on 16 vCPUs (AMD EPYC).", "r²SCAN single point (6 atoms, 2,958 k-points): 60 s on 4 vCPUs (Intel Xeon 6975P-C).", "r²SCAN relaxation in a fixed cell, 2 runs (cell with vacuum): 21 s (30 atoms, 60 k-points, 6 steps) and 3.3 min (60 atoms, 30 k-points, 10 steps) on 16 vCPUs (AMD EPYC).", "r²SCAN single point, 3 runs: from 28 s (30 atoms, 119 k-points, cell with vacuum) to 2.5 min (60 atoms, 63 k-points, cell with vacuum) on 16 vCPUs (Intel Xeon), summing to 3.8 min.", "r²SCAN single point (6 atoms, 2,856 k-points): 88 s on 4 vCPUs (Intel Xeon).", "Together these used 3.8 vCPU-hours.", "These runs were for 3 cuts of its faces together."]}}